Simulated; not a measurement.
{"formula": "Ta9VO25", "space_group": "I-4", "property": "point defect", "of": {"defect": "Mo on V's site"}, "method": {"name": "HSE06 supercell at one k-point, with the atoms held where r²SCAN left them after a search in PBEsol, and corrected for its size", "program": "VASP 6.6.1, with our DFT code for the band gap and the permittivities, and pydefect 0.10.1 for the correction", "known_error": "Twenty donors' levels were 0.13 eV from measured ones on average, but the eight deeper than 0.1 eV were 0.3 off and the worst 1.2."}, "notes": ["Charges from +1 to −1 were calculated, in a supercell of 105 atoms whose images lie 11.5 Å apart. There, at one mean-value k-point, away from Γ, VASP relaxed eight defect structures with PBEsol, and then, with r²SCAN, the best at each charge that the defect held. A relaxation stops, often at its first step in the second functional, once it is predicted to gain under 4 meV more in the first or 8 meV in the second, and that gain is counted. One that runs out of steps may have up to 50 meV left. The size correction (after Kumagai and Oba) uses a static permittivity of 35 to 55 by axis.", "Only the nearest neighbours are listed, so longer bonds may be left out.", "In such a compound of Ta and V, HSE06's gap may be too wide as well as too narrow, and the levels' depths err with it.", "The remaining notes are on the crystal's structure and ground state.", "In our tests on thirteen oxides of pentavalent V, the gap in r²SCAN was from 13% narrower than the measured one to 30% wider, and more often wider."], "caution": "Some of these results are doubtful; see the notes after them.", "values": {"host_band_gap_eV": 4.05, "stable_charges": null, "transition_levels": [{"charges": "+1/0", "above_valence_band_eV": null, "below_conduction_band_eV": null}]}, "structure": {"cell": {"a": 15.734, "c": 3.828}, "sites": [["Ta", "2a", 0, 0, 0], ["Ta", "8g", 0.1033, 0.2201, 0.9984], ["Ta", "8g", 0.1184, 0.6764, 0.997], ["V", "2c", 0, 0.5, 0.25], ["O", "2b", 0, 0, 0.5], ["O", "8g", 0.0114, 0.7211, 0.9954], ["O", "8g", 0.052, 0.1157, 0], ["O", "8g", 0.0563, 0.4275, 0.4885], ["O", "8g", 0.1128, 0.2524, 0.4975], ["O", "8g", 0.1475, 0.6585, 0.5024], ["O", "8g", 0.1767, 0.7833, 0.0066]], "relaxed_in": "r²SCAN", "starting_structure": "a calculated one from the Materials Project"}, "ground_state": {"method": "r²SCAN", "program": "our DFT code", "energy_above_hull_meV_per_atom": 0, "magnetic_order": "none"}, "notes_on_the_results": {"notes": ["VASP then ran HSE06 on two of the defect's structures and on the perfect cell, with the atoms held. Those are the states that were stable in r²SCAN or might become so, and the hybrid hasn't tested any other charge. The valence-band top is the perfect cell's highest level, moved by r²SCAN's step from its k-point to the true top, and the gap of 4.0 eV is HSE06's by our DFT code. These values leave out spin–orbit coupling, which hardly changes the ground state's gap.", "The study in r²SCAN has these doubts. An electron traps itself beside it by 0.66 eV, and in the perfect crystal by 0.65 eV, so the defect hardly binds it, and the energy and levels at a charge of 0 aren't counted. The hybrid ran only on its structures, so a level beside a charge of 0 isn't settled here either.", "As the Fermi level rises through the gap, the defect's charge seems to go from +1 to 0. (+1/0) isn't settled, and came out 3.27 eV above the valence-band top and 0.78 eV below the conduction-band bottom. No negative state was found to be stable in the gap (but no starting structure put a second electron into the first one's distortion).", "Counting from the valence-band top, the study from r²SCAN's energies, in the same gap, has (+1/0) at 3.39 eV. That study's energy at a charge of 0 isn't plain r²SCAN's, whose self-interaction tends to spread a carrier. The trapped electron's energy is taken from its orbital, as calculated in the same structure without that carrier. Not all of that study's levels are settled.", "At a charge of +1, it has 4 O at 1.76 Å, where V had 4 O at 1.71 Å. At a charge of 0, with one unpaired electron and 86% of the atoms' spin on one V, it has 4 O at 1.76 Å, where V had 4 O at 1.71 Å.", "At a charge of 0, HSE06 leaves a force of 0.8 eV/Å, net of any in the perfect cell, on an atom, so that state might gain up to some tenths of an eV by relaxing. With self-interaction taken out, the study in r²SCAN traps an electron 0.66 eV from the conduction-band bottom, at a charge of 0. Methods can differ by half an eV or more on such a carrier, even on one structure.", "Where Mo has a partly filled d or f shell, its levels are less sure, since its structures and spins are r²SCAN's, and a hybrid too can misplace such a shell. At a charge of −1 the extra electrons spread widely from each of the search's usual starting structures that settled in PBEsol, whose conduction band lies too low. So three distorted starting structures were relaxed again at a k-point where that band lies 0.19 eV higher. The lowest structure that kept those electrons localised gave no such state back at the usual k-point, with its atoms held. A DX centre isn't ruled out."]}, "run_times": {"this_property": ["Our DFT code, r²SCAN single point (35 atoms, 24 k-points): 26 s on 4 vCPUs (AMD EPYC).", "Our DFT code, HSE06 single point with band energies (35 atoms, 24 k-points, bands at 3 k-points): 5.2 min on 16 vCPUs (AMD EPYC).", "Our DFT code, r²SCAN single point with band energies (35 atoms, 40 k-points, bands at 4 k-points): 15 s on 16 vCPUs (AMD EPYC).", "Our DFT code, r²SCAN DFPT Γ-point phonons, permittivity and Born charges with their ground state (35 atoms, 24 k-points, further k-points of its own for the field's response): 2.6 min on 16 vCPUs (AMD EPYC).", "Our DFT code, r²SCAN DFPT Γ-point phonons with their ground state (35 atoms, 80 k-points): 4.8 min on 16 vCPUs (AMD EPYC).", "pydefect, finite-size charge corrections, 16 runs: 2 to 5 s each on 4 vCPUs, summing to 42 s.", "Its runs, timed or not, include those on the perfect crystal, and the semilocal search for the defect's structures."]}}